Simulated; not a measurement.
{"formula": "C24H34N2O10", "space_group": "P-1", "property": "band gap", "method": {"name": "HSE06, without phonons or spin–orbit coupling, but for the values that name the coupling", "program": "dft", "known_error": ""}, "notes": ["Coordinates of k are in the reciprocal axes of the conventional cell."], "caution": "The crystal's structure or ground state is in some doubt; see the notes after the results.", "values": {"band_gap_eV": 3.91, "gap_type": "direct", "valence_top_at": "zone-boundary point k = (0.5, −0.5, 0)", "conduction_bottom_at": "zone-boundary point k = (0.5, −0.5, 0)", "least_direct_gap_eV": 3.91, "band_gap_with_spin_orbit_eV": 3.91}, "structure": {"cell": {"a": 6.762, "b": 8.233, "c": 11.47, "alpha": 100.48, "beta": 99.74, "gamma": 100.6}, "sites": [["C", "2i", 0.0987, 0.1717, 0.307], ["C", "2i", 0.1681, 0.0808, 0.4019], ["C", "2i", 0.211, 0.6365, 0.3881], ["C", "2i", 0.2264, 0.8172, 0.4435], ["C", "2i", 0.2489, 0.1625, 0.5236], ["C", "2i", 0.2677, 0.8729, 0.0467], ["C", "2i", 0.2812, 0.2642, 0.2638], ["C", "2i", 0.2794, 0.3806, 0.8616], ["C", "2i", 0.3082, 0.8957, 0.5639], ["C", "2i", 0.3187, 0.0668, 0.6045], ["C", "2i", 0.3899, 0.9584, 0.9678], ["C", "2i", 0.3931, 0.446, 0.9923], ["H", "2i", -0.008, 0.0818, 0.2304], ["H", "2i", -0.0069, 0.7716, 0.0559], ["H", "2i", 0.0165, 0.2637, 0.3454], ["H", "2i", 0.0552, 0.5774, 0.3363], ["H", "2i", 0.0839, 0.8513, 0.2821], ["H", "2i", 0.2275, 0.3365, 0.1992], ["H", "2i", 0.2516, 0.5667, 0.4572], ["H", "2i", 0.3146, 0.6269, 0.3247], ["H", "2i", 0.2881, 0.3683, 0.6486], ["H", "2i", 0.2986, 0.518, 0.0404], ["H", "2i", 0.3084, 0.0497, 0.9348], ["H", "2i", 0.3587, 0.1735, 0.2193], ["H", "2i", 0.3639, 0.8217, 0.6259], ["H", "2i", 0.3925, 0.3518, 0.3393], ["H", "2i", 0.3846, 0.8626, 0.8866], ["H", "2i", 0.399, 0.3378, 0.0345], ["H", "2i", 0.384, 0.127, 0.6989], ["O", "2i", 0.0718, 0.813, 0.9941], ["O", "2i", 0.1153, 0.2665, 0.8416], ["O", "2i", 0.2534, 0.3269, 0.5555], ["O", "2i", 0.3418, 0.8606, 0.1488], ["O", "2i", 0.3512, 0.4415, 0.781], ["N", "2i", 0.1595, 0.9141, 0.3694]], "relaxed_in": "r²SCAN+rVV10", "starting_structure": "a measured one from the Crystallography Open Database"}, "ground_state": {"method": "r²SCAN+rVV10", "program": "dft", "energy_above_hull_meV_per_atom": 124, "band_gap_eV": 3.09, "magnetic_order": "none"}, "notes_on_the_results": {"notes": ["The conduction bands are as low at the zone-boundary point k = (0.5, 0, 0), to within 0.01 eV.", "Spin–orbit coupling doesn't change the gap in r²SCAN on this structure, and so is taken not to change HSE06's.", "The remaining notes are on the crystal's structure and ground state.", "The crystal's relaxation moved far from the starting structure.", "Its volume ends 9% smaller and its cell's a ends 7% shorter than in the measured structure from which it began. The calculation leaves out thermal and zero-point expansion."]}, "run_times": {"this_property": ["HSE06 single point with band energies (70 atoms, 12 k-points, bands at 7 k-points): 40 s on 32 vCPUs (Intel Xeon).", "r²SCAN single point, 2 runs (70 atoms): 8 s (16 k-points) and 18 s (72 k-points) on 16 vCPUs.", "r²SCAN single point with band energies, 2 runs (70 atoms, 16 k-points): 23 s (bands at 53 k-points) and 54 s (bands at 111 k-points) on 16 vCPUs (Intel Xeon).", "r²SCAN+SOC single point with band energies (70 atoms, 16 k-points, with a search for the band edges over many further k-points): 37 s on 16 vCPUs (Intel Xeon).", "Together these used 59 vCPU-minutes.", "Of these, the runs added for a study of the band edges with spin–orbit coupling (methods run: r²SCAN, r²SCAN+SOC) used 37 vCPU-minutes.", "A calculation may also rest on runs that weren't added for it."]}}